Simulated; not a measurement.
{"formula": "MgHfN2", "space_group": "Pnma", "property": "Seebeck coefficient against doping and temperature", "of": {"carriers": "electrons"}, "method": {"name": "Boltzmann equation at a constant relaxation time, on r²SCAN's bands with spin–orbit coupling", "program": "The DFT code and BoltzTraP2 26.3.1", "known_error": "In our only tests with gaps over 1 eV in r²SCAN, on three oxides and TiCoSb, whose gaps reach 2.2 eV, it fell short of all 14 measured coefficients, typically by a third."}, "notes": ["BoltzTraP2 interpolated the bands from 225 k-points that symmetry leaves distinct, and misses further points near the edges by about 2 meV.", "Each mass is that of one parabolic band with as many electrons and the same conductivity or Seebeck coefficient.", "The values without an axis are for grains of all orientations side by side.", "While one sign of carrier conducts, the coefficient depends on how the relaxation time changes with energy, and not on its length. The second set of values has scattering in proportion to the density of states, which in doped crystals missed measurements by more, nearly always falling short, and sometimes had the wrong sign.", "The highest power factor is sought among the dopings of 10¹⁷ to 10²¹ per cm³ that give the coefficient the carriers' own sign, and leave the Fermi level within 0.5 eV of the gap.", "Doping only moves the Fermi level in the static crystal's bands, which is crude at 10²¹ per cm³. Phonon drag and polarons are left out, and whether the crystal can be so doped or so heated isn't calculated.", "The remaining notes are on the crystal's structure and ground state.", "The gap in r²SCAN is typically 20 to 30% too narrow, by our tests."], "values": {"net_doping_per_cm3": [1e+18, 1e+19, 1e+20, 1e+21], "seebeck_coefficient_microvolt_per_K": {"300 K": [-492, -297, -122, -32], "600 K": [-579, -381, -192, -61], "900 K": [-631, -433, -240, -88]}, "seebeck_coefficient_with_scattering_by_density_of_states_microvolt_per_K": {"300 K": [-441, -248, -88, -11], "600 K": [-532, -335, -151, -24], "900 K": [-581, -384, -192, -41]}, "seebeck_coefficient_by_axis_microvolt_per_K": {"a": {"300 K": [-494, -299, -124, -30], "600 K": [-582, -385, -195, -58], "900 K": [-633, -435, -242, -81]}, "b": {"300 K": [-493, -298, -123, -28], "600 K": [-580, -382, -192, -58], "900 K": [-630, -432, -239, -88]}, "c": {"300 K": [-487, -291, -114, -46], "600 K": [-571, -373, -184, -77], "900 K": [-629, -431, -240, -99]}}, "conductivity_over_relaxation_time_1e18_per_ohm_m_s": {"300 K": [0.048, 0.48, 4.6, 36], "600 K": [0.045, 0.45, 4.4, 36], "900 K": [0.042, 0.42, 4.1, 35]}, "conductivity_over_relaxation_time_by_axis_1e18_per_ohm_m_s": {"a": {"300 K": [0.037, 0.37, 3.6, 30], "600 K": [0.035, 0.35, 3.5, 29], "900 K": [0.034, 0.34, 3.3, 28]}, "b": {"300 K": [0.079, 0.79, 7.7, 58], "600 K": [0.075, 0.75, 7.3, 58], "900 K": [0.07, 0.7, 6.9, 57]}, "c": {"300 K": [0.028, 0.28, 2.6, 20], "600 K": [0.025, 0.25, 2.4, 20], "900 K": [0.023, 0.23, 2.2, 20]}}, "fermi_level_above_the_conduction_band_bottom_eV": {"300 K": [-0.08, -0.02, 0.07, 0.34], "600 K": [-0.22, -0.1, 0.04, 0.33], "900 K": [-0.38, -0.2, -0.01, 0.31]}, "conductivity_mass_in_electron_masses": {"300 K": [0.59, 0.59, 0.61, 0.78], "600 K": [0.62, 0.63, 0.64, 0.79], "900 K": [0.67, 0.67, 0.68, 0.81]}, "seebeck_mass_in_electron_masses": {"300 K": [0.99, 0.99, 0.99, 1.1], "600 K": [0.97, 0.97, 0.96, 1.0], "900 K": [0.97, 0.97, 0.97, 1.0]}, "highest_power_factor_over_relaxation_time_1e10_W_per_m_K2_s": {"300 K": 6.9, "600 K": 17, "900 K": 29}, "doping_at_that_power_factor_per_cm3": {"300 K": 8e+19, "600 K": 2e+20, "900 K": 4e+20}, "seebeck_coefficient_at_that_power_factor_microvolt_per_K": {"300 K": -137, "600 K": -149, "900 K": -140}, "gap_of_these_bands_eV": 1.98}, "structure": {"cell": {"a": 6.368, "b": 4.419, "c": 7.386}, "sites": [["Mg", "4c", 0.0783, 0.25, 0.1187], ["Hf", "4c", 0.0878, 0.25, 0.6304], ["N", "4c", 0.4157, 0.25, 0.632], ["N", "4c", 0.4206, 0.25, 0.1152]], "relaxed_in": "r²SCAN", "starting_structure": "a calculated one from the Alexandria database"}, "ground_state": {"method": "r²SCAN", "program": "dft", "energy_above_hull_meV_per_atom": 49, "magnetic_order": "none"}, "notes_on_the_results": {"notes": ["The bands have a gap of 1.98 eV, against a gap of 1.98 eV without spin–orbit coupling.", "Within 0.3 eV of their bottom, the conduction bands have minima at a point near k = (0, 0, 0.25) (2 valleys) and at Γ (one valley, 0.27 eV higher). Here k is in the reciprocal axes of the conventional cell. Valleys with a barrier of under 15 meV between them count as one.", "The remaining notes are on the crystal's structure and ground state.", "The crystal lies 49 meV per atom above another structure of this formula, one built by analogy with a form of MgZrN₂, in space group I4_1/amd."]}, "run_times": {"this_property": ["r²SCAN+SOC single point with band energies, 3 runs (16 atoms, 54 k-points): from 19 s (bands at 45 k-points) to 34 s (bands at 121 k-points) on 16 vCPUs (AMD EPYC), summing to 80 s.", "BoltzTraP2, band interpolation and Boltzmann transport (16 atoms, 10 bands, 225 irreducible k-points): 5 s on 4 vCPUs (Intel Xeon).", "BoltzTraP2, band interpolation and search for valleys (16 atoms, 10 bands, 225 irreducible k-points): 2 s on 4 vCPUs (Intel Xeon).", "Together these used 22 vCPU-minutes."]}}